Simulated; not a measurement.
{"formula": "BaAg2SiS4", "space_group": "I222", "property": "surface energy and band edges", "of": {"face": "(0 1 0)", "termination": "2 S, with BaAg2Si at 1.26 Å beneath it as cut"}, "method": {"name": "r²SCAN on a slab, with HSE06 for the band edges that are marked so", "program": "dft", "known_error": "In our tests on ten faces, ionisation energies were on average 0.4 eV off in HSE06 and 0.8 in r²SCAN, and up to 1.1 and 1.7 too low (MgO), and seven faces' affinities 0.3 and 0.4 eV off on average, and up to 0.9 and 1.2; the surface energy is untested."}, "notes": ["The cut breaks 7.5 Ag–S (2.77 Å) and 7.5 Ba–S (3.29 Å) bonds per nm², for the two new faces together.", "The slab is bare and stoichiometric. A learned potential (PET-OMat) chose its cut and starting positions, from which r²SCAN relaxed it, with its middle held. A reconstruction may have been missed.", "The remaining notes are on the crystal's structure and ground state.", "r²SCAN puts Cu's and Ag's filled d levels too high, so such a compound's gap is typically 0.6 to 1.1 eV too narrow, and can close."], "values": {"surface_energy_J_per_m2": 0.35, "ionisation_energy_eV": 4.99, "electron_affinity_eV": 3.62, "ionisation_energy_hse06_eV": 5.38, "electron_affinity_hse06_eV": 3.42, "gap_at_face_eV": 1.37, "tensile_surface_stress_averaged_over_directions_N_per_m": 0.9, "outer_atoms_move_out_from_slab_middle_A": {"S": 0.08}}, "structure": {"cell": {"a": 6.692, "b": 6.915, "c": 8.014}, "sites": [["Ag", "4i", 0, 0, 0.2962], ["Ba", "2b", 0.5, 0, 0], ["Si", "2d", 0, 0.5, 0], ["S", "8k", 0.1831, 0.3179, 0.151]], "relaxed_in": "r²SCAN", "starting_structure": "a calculated one, made by putting other elements into a structure from the Materials Project or the Crystallography Open Database and relaxing it with the learned potential PET-OMat", "slab": {"atoms": 40, "thickness_A": 17.3, "surface_cell": {"a": 6.69, "b": 8.01, "gamma": 90.0}}}, "ground_state": {"method": "r²SCAN", "program": "dft", "energy_above_hull_meV_per_atom": 0, "magnetic_order": "none"}, "run_times": {"this_property": ["The learned potential PET-OMat, first guess at the structure, which DFT may not use (8 atoms): 14 s on 4 vCPUs (Intel Xeon).", "The learned potential PET-OMat, screening and relaxations of candidate slabs, 3 runs (at most 128 atoms): from 36 s (1 face) to 6.2 min (12 faces) on 16 vCPUs (AMD EPYC), summing to 8.3 min.", "r²SCAN relaxation in a fixed cell, 3 runs (cell with vacuum): from 49 s (24 atoms, 6 k-points, 5 steps) to 71 s (48 atoms, 6 k-points, 6 steps) on 4 vCPUs, summing to 3.0 min.", "r²SCAN relaxation in a fixed cell, 3 runs (cell with vacuum): from 21 s (40 atoms, 6 k-points, 5 steps) to 50 s (64 atoms, 6 k-points, 6 steps) on 16 vCPUs (AMD EPYC), summing to 97 s.", "r²SCAN single point, 10 runs: from 5 s (8 atoms, 54 k-points) to 47 s (24 atoms, 9 k-points, cell with vacuum) on 4 vCPUs, summing to 4.5 min.", "r²SCAN single point (64 atoms, 6 k-points, cell with vacuum): 25 s on 16 vCPUs (AMD EPYC).", "r²SCAN single point with band energies, 3 runs (cell with vacuum): from 19 s (40 atoms, 9 k-points, bands at 16 k-points) to 85 s (64 atoms, 6 k-points, bands at 14 k-points) on 16 vCPUs (AMD EPYC), summing to 2.2 min.", "r²SCAN single point with band energies, 2 runs (8 atoms, bands at 1 k-point): 8 s (45 k-points) and 10 s (96 k-points) on 4 vCPUs (AMD EPYC).", "HSE06 single point (8 atoms, 96 k-points): 20 s on 16 vCPUs (AMD EPYC).", "HSE06 single point, 2 runs (24 atoms, 4 k-points, cell with vacuum): 19 to 23 s each on 16 vCPUs (AMD EPYC).", "Together these used 4.2 vCPU-hours.", "These runs were for 3 cuts of its faces together."]}}